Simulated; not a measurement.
{"formula": "Pt3TeO8", "space_group": "P6_3mc", "property": "effective masses", "method": {"name": "r²SCAN without spin–orbit coupling or phonons, as the bare bands' conductivity masses, averaged over each edge's carriers at 300 K", "program": "The DFT code and BoltzTraP2 26.3.1"}, "notes": ["A carrier's mass is the harmonic mean over directions.", "The distance to the next band is the least at one k-point, among the states within 0.1 eV of the edge.", "Spin–orbit coupling on its heavy atoms can change the masses markedly."], "caution": "Some of these results are doubtful; see the notes after them.", "structure": {"cell": {"a": 6.279, "c": 8.968}, "sites": [["Pt", "6c", 0.1662, 0.8338, 0], ["Te", "2b", "1/3", "2/3", 0.2928], ["O", "2a", 0, 0, 0.1033], ["O", "2b", "1/3", "2/3", 0.896], ["O", "6c", 0.144, 0.856, 0.3797], ["O", "6c", 0.4748, 0.5252, 0.1276]], "relaxed_in": "r²SCAN", "starting_structure": "a calculated one from the Alexandria database"}, "values": {"electron_mass_mₑ": 1.3, "electron_masses_by_direction_mₑ": {"in the ab plane": 2.1, "along c": 0.77}, "electron_density_of_states_mass_mₑ": 3.4, "effective_density_of_conduction_states_at_300_K_per_cm3": 1.6e+20, "conduction_bottom_at": "M", "distance_to_the_next_conduction_band_eV": 0.21, "hole_mass_mₑ": 1.2, "hole_masses_by_direction_mₑ": {"in the ab plane": 3.0, "along c": 0.52}, "hole_density_of_states_mass_mₑ": 1.7, "effective_density_of_valence_states_at_300_K_per_cm3": 5.7e+19, "valence_top_at": "Γ", "distance_to_the_next_valence_band_eV": 1.09}, "ground_state": {"method": "r²SCAN", "program": "dft", "energy_above_hull_meV_per_atom": 129, "magnetic_order": "none"}, "notes_on_the_results": {"notes": ["The gap of these bands, 0.40 eV, is well under HSE06's with spin–orbit coupling, 1.41, so their edges may be other states than the real ones, or have other shapes.", "The remaining notes are on the crystal's structure and ground state.", "In r²SCAN, a gap as narrow as this crystal's is often half the real one, or less."], "on_the_method": {"known_error": "These bands' gap is far from HSE06's, which our tests don't cover, and a light band's mass can then be off by a factor of two or more."}}, "run_times": {"this_property": ["r²SCAN single point with band energies, 5 runs (24 atoms, 100 k-points): from 13 s (bands at 24 k-points) to 78 s (bands at 320 k-points) on 16 vCPUs (AMD EPYC), summing to 3.6 min.", "r²SCAN single point with band energies (24 atoms, 100 k-points, bands at 1 k-point): 25 s on 4 vCPUs (AMD EPYC).", "BoltzTraP2, band interpolation and Boltzmann transport (24 atoms, 4 bands, 343 irreducible k-points): 4 s on 4 vCPUs (Intel Xeon).", "Together these used 59 vCPU-minutes."]}}